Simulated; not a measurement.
{"title": "H(g) + H* → H₂(g), at a surface Si atom on H-covered Si(001)-2×1, with one Ge atom just under the site", "sort": "abstraction by a radical", "process": "epitaxy on Si from the vapour, or its doping, pretreatment or contamination", "equation": "H(g) + H* → H₂(g)", "surface": "H-covered Si(001)-2×1, with one Ge atom just under the site: rows of dimers, eight to a cell. Each dangling bond bears H. The site is a surface Si atom. In the equation, * marks a group on the surface.", "molecules": ["atomic hydrogen"], "series": [{"series": "abstraction by a radical, as a guest atom changes (reaction: H(g) + H* → H₂(g); crystal: Si; face: (001)-2×1; cover of the other sites: H; at a surface Si atom)", "what_changes": "a guest atom", "here": "with one Ge atom just under the site"}], "method": {"slab": "The slab has 7 atomic layers, and was built at the bulk's r²SCAN+rVV10 lattice constants. Its lowest two layers are held, as is the underside's ending of H. The top's reconstruction and cover were chosen, and weren't tested against others. For this record DFT relaxed all but the 64 held atoms of the slab's 160 (GeSi₁₁₁H₄₈), in a periodic cell of 15.37 by 15.37 Å at 90° (2.36 nm²) that is 25 Å high.", "dft": "Plane-wave PAW DFT in our DFT code, with a cutoff of 510 eV (around which the plane waves fade out), the single k-point (0.25, 0.25), Gaussian smearing of 0.02 eV and a dipole correction. Each gas is one molecule in a box, at the same cutoff. Structures were converged on r²SCAN+rVV10's own forces, to 0.03 eV/Å unless a doubt says otherwise, by our optimiser, in which a learned potential only chooses the next point. Each energy is then a single point with a search for lower electronic states, magnetic ones included. The values in HSE06-D3(BJ), rev-vdW-DF2, RPBE and ωB97M-V are such single points on r²SCAN+rVV10's structures, and not those methods' own minima or saddles. RPBE has no dispersion term, so can put a state that dispersion binds, as it does a large adsorbed molecule, far too high.", "search": "Paths were searched with the potential PET-MAD (PET-MAD-S 1.6, learned from r²SCAN without spin), with D3(BJ) added. From 1 choice of reacting atoms it relaxed 80 poses with the bonds half made, tried to climb from 2 of them to saddles, and drove the bonds from 10 other starts, and found 10 paths, repeats included. One of the lowest paths was then tried in DFT. A lower path, or another reaction altogether, may exist. Any barrier between the gas and the path's start wasn't searched for in DFT.", "clusters": "A value “on a cluster” is the slab's in ωB97M-V, plus the named method's less ωB97M-V's on H11GeSi3, which is cut from each structure around the reacting atoms, with H on its 8 cut bonds. A gas is its own cluster. Those runs are our DFT code's, all-electron and scalar-relativistic, with the functionals in x2c-TZVPPall with added diffuse functions, and with no counterpoise correction. CCSD(T) is on restricted Hartree–Fock orbitals, with a frozen core and frozen natural orbitals, in x2c-TZVPPall, and MP2 adds the step to x2c-QZVPPall with diffuse functions, without extrapolating. Whatever the cluster leaves out, such as most of a molecule's binding by dispersion, stays the hybrid's. As a test of the cut, the change from r²SCAN+rVV10 to ωB97M-V in the reaction energy differs by 0.01 eV between cluster and slab, or 1% of that value.", "zero_point_terms": "They are harmonic, from the vibrations of 7 atoms at and around the reacting bonds, with all the others held. Each is for r²SCAN+rVV10's own states, and needn't suit a method whose value is between others.", "warnings": "The optimiser's points go through the program's interface for dynamics, which can warn of a trajectory's energy whenever the search jumps to an unrelated structure. A real change of electronic state at a given structure shows against its single point, and is then listed as a doubt."}, "known_errors": ["This sort of step missed our check against measurements. Against 3 measured activation energies for an H atom to take hydrogen from silicon or diamond, with zero-point terms added and the lowest of our mechanisms for each, r²SCAN+rVV10 was off by 0.15 eV on average (131% of their mean size), and too low in each. Most of that error is diamond's, as silicon has almost no barrier.", "In 94 random steps of this kind, a second search with two to four times the tries found a path more than 0.1 eV lower, or one with no barrier, in 6, where barriers averaged 1.0 eV. Six slower ones hadn't ended, and neither search can find a mechanism that wasn't among its routes.", "On our structures, mostly of non-metals, VASP's single points repeated 133 of r²SCAN+rVV10's barriers to 0.008 eV on average (1% of their mean size), and 159 reaction energies to 0.012 eV (1%). A finer k-mesh moved such values by under 0.01 eV on average (under 1%), and by 0.17 eV at most.", "Energies are electronic ones, extrapolated to no smearing, with no zero-point, thermal or entropy terms and no spin–orbit coupling. They hold for this slab and coverage, and the slab's size wasn't varied for this case."], "reacting_bonds": {"site_and_mechanism": "the radical bonds to the H atom", "bonds_to_form": ["H161–H159"], "bonds_to_break": ["Si11–H159"]}, "outcome": "No barrier was found along this path. DFT followed it downhill to the reacted state. It starts 0.03 eV below the reactants apart, with the gas's nearest atom 2.5 Å from one of the surface's.", "values": [{"quantity": "barrier from the path's start to its end", "definition": "No saddle was found, in r²SCAN+rVV10. The other methods didn't test that.", "eV": {"r²SCAN+rVV10": 0.0}}, {"quantity": "reaction energy", "definition": "The energy of the products apart less that of the reactants apart. It's negative where the step releases energy. The surface after was relaxed from this path's end, and may not be in its lowest form.", "eV": {"r²SCAN+rVV10": -1.16, "CCSD(T) on a cluster": -1.04, "HSE06-D3(BJ)": -1.08, "rev-vdW-DF2": -1.28, "RPBE": -1.22, "ωB97M-V": -0.98}, "agreement": "The slab's 4 methods with dispersion agree on the sign, and span 0.30 eV, or 26% of r²SCAN+rVV10's value. RPBE, without dispersion, has the same sign as r²SCAN+rVV10.", "zero_point_term_to_add_eV": {"r²SCAN+rVV10": 0.06}}, {"quantity": "reaction energy before anything leaves", "definition": "The energy of the path's end less that of the reactants apart.", "eV": {"r²SCAN+rVV10": -1.18, "CCSD(T) on a cluster": -1.07, "HSE06-D3(BJ)": -1.13, "rev-vdW-DF2": -1.32, "RPBE": -1.22, "ωB97M-V": -1.01}, "agreement": "The slab's 4 methods with dispersion agree on the sign, and span 0.31 eV, or 26% of r²SCAN+rVV10's value. RPBE, without dispersion, has the same sign as r²SCAN+rVV10.", "zero_point_term_to_add_eV": {"r²SCAN+rVV10": 0.1}}, {"quantity": "desorption energy of what leaves", "definition": "The energy of the products apart less that of the path's end. It includes the surface's relaxation afterwards, and no barrier to it was searched for.", "eV": {"r²SCAN+rVV10": 0.02, "CCSD(T) on a cluster": 0.03, "HSE06-D3(BJ)": 0.05, "rev-vdW-DF2": 0.04, "RPBE": 0.0, "ωB97M-V": 0.03}, "agreement": "The slab's 4 methods with dispersion agree on the sign, and span 0.03 eV.", "zero_point_term_to_add_eV": {"r²SCAN+rVV10": -0.04}}], "states": {"about": "All of these are r²SCAN+rVV10's, unless a key names another method. An atom's number is its place in the cell, and a bonded neighbour is any atom within about 1.3 times the sum of the covalent radii, which at a saddle can be a mere contact. Energies count from the surface before the step, with any arriving gas far away. Stiff vibrations are the harmonic ones above 1300 cm⁻¹, of the atoms around the reacting bonds alone. Bader's charges are left out where their basins were doubtful, and on a slab with covalent bonds between like atoms, where their signs can mislead. Löwdin's are on another scale, and are too positive by the electrons that their orbitals miss, as their mean shows. Atoms' moments are Hirshfeld's. A slab's gap and edges are those of the whole thin slab at its k-points, surface states and underside included, so they aren't the material's own. Those points omit Γ, so they can overstate even the slab's gap, and serve only to compare states. Where a molecule has no bound empty level, its LUMO is a state of its box. The dipole is the whole cell's, and is positive where its positive end is on top.", "in_order": [{"state": "the surface before the step", "is": "a minimum", "lengths_Å": {"Si11–H159": 1.49}, "stiff_vibrations_per_cm": [2155, 2162], "bonded_neighbours_Å": {"Si11": "H159 1.49, Si27 2.35, Si12 2.41, Ge23 2.39", "H159": "Si11 1.49"}, "loewdin_charges_e": {"Si11": 0.18, "H159": -0.04, "mean of all atoms": 0.04}, "gap_eV": {"r²SCAN+rVV10": 1.98, "HSE06-D3(BJ)": 2.44}, "band_edges_from_the_vacuum_eV": {"r²SCAN+rVV10": {"highest_filled": -5.37, "lowest_empty": -3.39}, "HSE06-D3(BJ)": {"highest_filled": -5.62, "lowest_empty": -3.18}}, "dipole_e_Å": 0.21}, {"state": "the arriving gas", "is": "an atom of H", "bonded_neighbours_Å": {"H161": "none"}, "loewdin_charges_e": {"H161": 0.0, "mean of all atoms": 0.0}, "moments_muB": {"molecule": 1.0, "H161": 1.0}}, {"state": "the path's start", "is": "no minimum, but the point from which DFT's free relaxation began, as the potential's search placed it", "energy_eV": -0.03, "lengths_Å": {"H161–H159": 2.47, "Si11–H159": 1.5}}, {"state": "the path's end", "is": "a minimum", "energy_eV": -1.18, "lengths_Å": {"H161–H159": 0.74, "Si11–H159": 3.33}, "stiff_vibrations_per_cm": [2160, 4388], "bonded_neighbours_Å": {"Si11": "Si27 2.34, Si12 2.40, Ge23 2.38", "H159": "H161 0.74", "H161": "H159 0.74"}, "loewdin_charges_e": {"Si11": 0.05, "H159": 0.03, "H161": 0.04, "mean of all atoms": 0.04}, "moments_muB": {"cell": 1.0, "Si11": 0.58}, "gap_eV": {"r²SCAN+rVV10": 1.24, "HSE06-D3(BJ)": 1.54}, "dipole_e_Å": 0.2}, {"state": "the surface after the step", "is": "a minimum", "stiff_vibrations_per_cm": [2159], "bonded_neighbours_Å": {"Si11": "Si27 2.34, Si12 2.40, Ge23 2.38"}, "loewdin_charges_e": {"Si11": 0.05, "mean of all atoms": 0.04}, "moments_muB": {"cell": 1.0, "Si11": 0.6}, "gap_eV": {"r²SCAN+rVV10": 1.24, "HSE06-D3(BJ)": 1.56}, "band_edges_from_the_vacuum_eV": {"r²SCAN+rVV10": {"highest_filled": -5.11, "lowest_empty": -3.87}, "HSE06-D3(BJ)": {"highest_filled": -5.29, "lowest_empty": -3.73}}, "dipole_e_Å": 0.19}, {"state": "the leaving gas", "is": "a molecule of H₂", "lengths_Å": {"H161–H159": 0.74}, "stiff_vibrations_per_cm": [4429], "bonded_neighbours_Å": {"H159": "H161 0.74", "H161": "H159 0.74"}, "loewdin_charges_e": {"H159": 0.04, "H161": 0.04, "mean of all atoms": 0.04}, "homo_lumo_gap_eV": {"r²SCAN+rVV10": 10.91, "HSE06-D3(BJ)": 11.49}}]}, "structures": {"about": "Positions in Å of the reacting groups and the atoms that hold them, with the vacuum along +z. The slab is periodic in its plane, so two bonded atoms may be printed a cell apart. The minima and saddles are r²SCAN+rVV10's.", "the path's start": "Si11 8.42 7.72 15.02; Si12 10.83 7.69 15.00; Ge23 7.78 5.77 13.80; Si27 7.80 9.61 13.78; H159 7.90 7.72 16.42; H161 7.80 7.34 18.86", "the path's end": "Si11 8.44 7.72 14.98; Si12 10.83 7.69 14.99; Ge23 7.77 5.76 13.80; Si27 7.79 9.62 13.77; H159 6.70 7.69 17.82; H161 6.37 7.67 18.49"}, "run_times": ["relaxations with the learned potential PET-MAD and D3(BJ) (160 atoms): 23 s on 8 vCPUs (AMD EPYC).", "search for the step's paths with the learned potential PET-MAD and D3(BJ) (161 atoms): 649 s on 16 vCPUs (AMD EPYC).", "r²SCAN+rVV10 relaxation in our DFT code, with the learned potential PET-MAD choosing the steps, 2 runs (159 to 160 atoms): 60 to 319 s each on 16 vCPUs (AMD EPYC).", "r²SCAN+rVV10 single point in our DFT code, with a search for lower electronic states, 4 runs (159 to 161 atoms): 121 to 343 s each on 16 vCPUs (AMD EPYC).", "r²SCAN+rVV10 relaxation of a molecule in our DFT code, with the learned potential PET-MAD choosing the steps, 2 runs (1 to 2 atoms): 22 to 35 s each on 8 vCPUs (AMD EPYC).", "r²SCAN+rVV10 single point of a molecule in our DFT code, with a search for lower electronic states, 2 runs (1 to 2 atoms): 27 to 34 s each on 8 vCPUs (AMD EPYC, Intel Xeon).", "r²SCAN+rVV10 search for saddles and their ends in our DFT code, with the learned potential PET-MAD choosing the steps (161 atoms): 1,001 s on 16 vCPUs (AMD EPYC).", "rev-vdW-DF2 single point of a molecule in our DFT code, with a search for lower electronic states, 2 runs (1 to 2 atoms): 10 to 12 s each on 8 vCPUs (AMD EPYC, Intel Xeon).", "RPBE single point of a molecule in our DFT code, with a search for lower electronic states, 2 runs (1 to 2 atoms): 7 s each on 8 vCPUs (AMD EPYC, Intel Xeon).", "HSE06-D3(BJ) single point of a molecule in our DFT code, with a search for lower electronic states, 2 runs (1 to 2 atoms): 8 to 11 s each on 8 vCPUs (AMD EPYC, Intel Xeon).", "ωB97M-V single point of a molecule in our DFT code, with a search for lower electronic states, 2 runs (1 to 2 atoms): 18 to 40 s each on 8 vCPUs (AMD EPYC, Intel Xeon).", "rev-vdW-DF2 single point in our DFT code, with a search for lower electronic states (160 atoms): 96 s on 16 vCPUs (AMD EPYC).", "RPBE single point in our DFT code, with a search for lower electronic states (160 atoms): 91 s on 16 vCPUs (Intel Xeon).", "HSE06-D3(BJ) single point in our DFT code, with a search for lower electronic states (160 atoms): 20 s on one H200.", "ωB97M-V single point in our DFT code, with a search for lower electronic states (160 atoms): 67 s on one H200.", "rev-vdW-DF2 single points on 2 structures in our DFT code, with a search for lower electronic states (161 atoms): 244 s on 16 vCPUs (AMD EPYC).", "RPBE single points on 2 structures in our DFT code, with a search for lower electronic states (161 atoms): 176 s on 16 vCPUs (AMD EPYC).", "HSE06-D3(BJ) single points on 2 structures in our DFT code, with a search for lower electronic states (161 atoms): 42 s on one H200.", "ωB97M-V single points on 2 structures in our DFT code, with a search for lower electronic states (161 atoms): 129 s on one H200.", "r²SCAN+rVV10 force constants by finite differences in our DFT code, 3 runs (159 to 161 atoms): 458 to 1,076 s each on 16 vCPUs (AMD EPYC).", "r²SCAN+rVV10 force constants by finite differences in our DFT code, 2 runs (1 to 2 atoms): 24 to 32 s each on 8 vCPUs (AMD EPYC, Intel Xeon).", "single points of a molecule or a capped cluster in HSE06-D3(BJ), ωB97M-V, r²SCAN+rVV10, in a triple-zeta basis, in our DFT code, 5 runs (1 to 15 atoms): 3 to 15 s each on 8 vCPUs (AMD EPYC, Intel Xeon).", "CCSD(T) of a molecule or a capped cluster in a triple-zeta basis, with MP2 in a quadruple-zeta one, in our DFT code, 5 runs (1 to 15 atoms): 2 to 174 s each on 8 vCPUs (AMD EPYC, Intel Xeon)."]}